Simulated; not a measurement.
{"molecule": "BEtCl2", "what": "The cross section and rate for the ionisation of dichloro(ethyl)borane by electrons, with its polarisability, in the gas", "formula": "C2H5BCl2", "ligands": {"Et": "ethyl"}, "about": "Each species is calculated as one molecule in vacuum, in its lowest form found. Molecules are chosen to fill series, and some have never been made.", "series": ["The ions of MEtCl2, in the gas", "The ions of BCl2X, in the gas", "The ions of BEtX2, in the gas", "The ions of BEt₃₋ₙClₙ, in the gas", "The ions of BEtClₙ, in the gas"], "method": {"structure": "The lowest form found of the neutral, a singlet, from starts that the learned potential OrbMol-v2 proposed. It was relaxed in ωB97X-D3(BJ), in PySCF.", "cross_section": "The binary-encounter-Bethe (BEB) model of Kim and Rudd (Phys. Rev. A 50, 3954), a formula with no fitted constant, on the binding and kinetic energies of Hartree–Fock orbitals from PySCF 2.15.1. Those are in def2-TZVP. The level with the largest share (96%) of the orbital that ωB97X-D3(BJ)'s ion lacks is moved to ωB97M-V's vertical ionisation energy, as is any that lies above that, and the others keep Hartree–Fock's energies, which are often too deep. The rates depend strongly on those levels, so they're rougher than the peak. It's the total over all the ions that a collision gives, but leaves out excitation followed by autoionisation. Orbitals of like energies are listed together. Atoms beyond Ne have that basis uncontracted, and SBKJC core potentials, after Huo and Kim (Chem. Phys. Lett. 319, 576). Ionisation from those cores is left out.", "on_G₀W₀'s_levels": "The same sum, on ωB97X-D3(BJ)'s orbitals in that basis, with their binding energies from PySCF's G₀W₀ (density-fitted, by analytic continuation), and with no level moved. Each estimates a band of the photoelectron spectrum, without spin–orbit coupling, though beyond about 20 eV a real band often breaks up into satellites. Levels that DFT puts deeper than 40 eV only keep DFT's energies, and are marked so. A level's make-up is Löwdin's, in the free atoms' orbitals.", "dipole_and_polarisability": "ωB97M-V without its VV10 term, in PySCF, with all electrons in x2c-TZVPPall and diffuse functions. The polarisability is the electronic part alone, from the dipole in small static fields."}, "checks_against_measurements": ["On 13 measured peak cross sections of main-group molecules (etchants, CO2 and halides of Si, Ga, Ge and Sn), BEB on Hartree–Fock's levels is off by a mean of 1.54 Å² (20.6%), and it misses the limits that were set beforehand (20% in values, 50% in their differences, and 85% of those with the right sign). Its mean signed error is -9.8%, and its largest is 3.71 Å². Its differences between related molecules are 38% off, and 10 of the 11 that are clearly not zero have the right sign. On those 13, BEB on G₀W₀'s levels is off by 22.7%, and misses the limits too. On 7 more (alcohols, oxides of nitrogen and C2H2), which are too few to judge, the two are off by 12.5% and 20.6%, or 16.1% and 19.5% with a rough value for SiMe4.", "The rates, and the cross sections away from the peak, aren't checked.", "On 240 measured photoelectron bands up to 20 eV, of 50 small closed-shell molecules with no metal (matched in order), G₀W₀ is off by a mean of 0.24 eV (1.6%) and at most 1.0 eV, which passes the limit of 3% that was set beforehand. On 58 measured first bands of closed shells, many with heavy atoms, G₀W₀ is off by a mean of 0.15 eV (1.3%) and at most 0.5 eV, which passes the limit of 3% that was set beforehand. Radicals' aren't checked.", "On 16 measured polarisabilities (of hydrides, halides, three metallocenes and OsO4), ωB97M-V is off by a mean of 0.31 Å³ (3.6%), which passes the limit of 6% that was set beforehand, as do its trends. It had no case like this one, so this counts as unchecked."], "vertical_ionisation_energy_eV": {"ωB97M-V": 11.22, "PBE0-D3(BJ)": 10.9, "r²SCAN-D4": 10.63, "B2GP-PLYP-D3(BJ)": 11.3, "CCSD(T)": 11.38}, "Hartree–Fock_orbitals_[binding_eV,kinetic_eV,electrons]": [[12.2, 27.7, 4, "moved to the ionisation energy"], [12.6, 24.1, 2], [13.4, 25.5, 2], [13.8, 29.8, 2], [14.2, 23.7, 2], [14.3, 28.8, 2], [15.7, 26.2, 2], [16.7, 23.9, 4], [18.4, 27.6, 2], [23.6, 33.9, 2], [28.2, 34.0, 2], [29.9, 15.6, 2], [31.1, 16.2, 2], [209.7, 296.8, 2], [305.4, 435.9, 4]], "BEB_cross_section_Å²": {"12 eV": 0.169, "15 eV": 1.32, "20 eV": 4.37, "30 eV": 8.8, "50 eV": 12.5, "70 eV": 13.2, "100 eV": 12.8, "200 eV": 10.0, "500 eV": 5.79, "1000 eV": 3.49}, "its_peak": {"eV": 73, "Å²": 13.2}, "BEB_rate_coefficient_for_Maxwellian_electrons_m³_per_s": {"kT = 2 eV": {"value": 1.9e-16, "with_the_methods'_highest_and_lowest_ionisation_energies": [1.7e-16, 2.4e-16]}, "kT = 3 eV": {"value": 1.9e-15, "with_the_methods'_highest_and_lowest_ionisation_energies": [1.8e-15, 2.2e-15]}, "kT = 5 eV": {"value": 1.5e-14, "with_the_methods'_highest_and_lowest_ionisation_energies": [1.5e-14, 1.6e-14]}, "kT = 10 eV": {"value": 8.6e-14, "with_the_methods'_highest_and_lowest_ionisation_energies": [8.5e-14, 9e-14]}}, "on_G₀W₀'s_levels": {"G₀W₀_levels_[binding_eV,kinetic_eV,electrons,make-up]": [[11.6, 28.2, 4, "77% Cl 3p"], [12.1, 24.6, 2, "94% Cl 3p"], [12.8, 26.6, 2, "34% C 2p, 32% H 1s"], [13.0, 29.7, 2, "45% C 2p, 26% H 1s"], [13.5, 23.4, 2, "52% Cl 3p"], [13.5, 29.8, 2, "43% C 2p, 38% Cl 3p"], [14.8, 26.4, 2, "50% Cl 3p, 27% C 2p"], [15.7, 24.1, 4, "49% C 2p, 20% H 1s"], [17.1, 28.0, 2, "47% Cl 3p"], [21.1, 34.7, 2, "37% C 2s, 32% H 1s"], [24.6, 34.9, 2, "56% C 2s, 24% H 1s"], [25.4, 15.7, 2, "78% Cl 3s, 20% B 2p"], [26.4, 16.4, 2, "70% Cl 3s"], [189.0, 296.4, 2, "99% B 1s", "DFT's"], [279.5, 435.5, 4, "99% C 1s", "DFT's"]], "BEB_cross_section_Å²": {"12 eV": 0.0772, "15 eV": 1.51, "20 eV": 4.95, "30 eV": 9.8, "50 eV": 13.7, "70 eV": 14.4, "100 eV": 13.8, "200 eV": 10.7, "500 eV": 6.18, "1000 eV": 3.71}, "its_peak": {"eV": 71, "Å²": 14.4}, "BEB_rate_coefficient_for_Maxwellian_electrons_m³_per_s": {"kT = 2 eV": 2e-16, "kT = 3 eV": 2.1e-15, "kT = 5 eV": 1.7e-14, "kT = 10 eV": 9.5e-14}, "agreement": "Its first level, at 11.55 eV, is 3% above ωB97M-V's vertical ionisation energy without its spin–orbit shift. Its peak is 9% above that on Hartree–Fock's levels, and its rate at kT = 3 eV is 11% above theirs."}, "in_ωB97M-V": {"dipole_moment_D": 1.47, "mean_polarisability_Å³": 9.95}, "atoms_in_ωB97X-D3(BJ)_Å": "B 0.000 0.000 0.000; C -1.361 -0.588 2.179; C -0.598 -1.084 0.951; H -1.736 -1.425 2.773; H -0.722 0.022 2.820; H -2.215 0.030 1.889; H -1.234 -1.729 0.330; H 0.234 -1.737 1.246; Cl -0.184 1.717 0.290; Cl 0.896 -0.487 -1.429", "run_times": ["ωB97X-D3(BJ) relaxations of a neutral species, with its vibrations, and its single points in four functionals and with spin–orbit coupling, and its ions at that structure, its Hartree–Fock orbitals and its dipole in small fields, in PySCF (10 atoms): 487 s on 4 vCPUs (AMD EPYC).", "ωB97X-D3(BJ) single points of a neutral and its cation, with the neutral's Hartree–Fock orbitals and G0W0 levels, in PySCF (10 atoms): 69 s on 4 vCPUs (AMD EPYC)."]}